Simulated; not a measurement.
{"formula": "ErPO4", "space_group": "I4_1/amd", "property": "the optical frequencies, with the atoms that move in each", "method": {"name": "lattice dynamics at Γ, starting from the crystal as relaxed in HSE06", "program": "our DFT code", "run_in": "HSE06", "as_run": ["Our DFT code calculated the vibrations at Γ by perturbation theory in HSE06, for the relaxed crystal."], "in_general": "The harmonic frequencies at the zone centre of the primitive cell are calculated in the ground state's own method and magnetic order, for a metal or an insulator. They leave out the longitudinal shift, anharmonicity and the rest of the zone, so they can't show that a crystal is stable. Against 15 or more crystals' measurements, r²SCAN's and HSE06's highest frequency was typically 2 or 3% off, more if soft. Our DFT code gives the force constants, or VASP the forces on displaced atoms, from which our own scripts take them. The scripts impose the crystal's symmetry and the acoustic sum rule, and find the modes.", "caveats": ["Our PAW files hold the 4f electrons of Er in the core, as those of a trivalent ion, so its 4f moments and levels are left out unless a method treats that shell by name."]}, "notes": ["Our DFT code calculated the vibrations at Γ by perturbation theory in HSE06, for the relaxed crystal."], "structure": {"origin_choice": 2, "cell": {"a": 6.855, "c": 5.962}, "sites": [["Er", "4a", 0, 0.75, 0.125], ["P", "4b", 0, 0.25, 0.375], ["O", "16h", 0, 0.075, 0.2137]], "relaxed_in": "HSE06", "starting_structure": "a measured one from the Crystallography Open Database"}, "values": {"lowest_optical_vibration_at_Γ_in_cm⁻¹": 128, "highest_vibration_at_Γ_without_the_longitudinal_shift_in_cm⁻¹": 1080}, "notes_on_the_results": {"notes": ["Optical vibrations at Γ in cm⁻¹, each with the element that has the largest share of its kinetic energy: 128 (100% O), 134 (×2, 82% Er), 140 (95% Er), 189 (×2, 77% O), 196 (×2, 47% O), 238 (100% O), 265 (55% O), 291 (×2, 74% O), 308 (67% O), 331 (100% O), 338 (×2, 97% O), 423 (100% O), 489 (100% O), 520 (×2, 72% O), 562 (100% O), 582 (×2, 79% O), 634 (66% O), 659 (71% O), 999 (100% O), 1007 (×2, 59% O), 1014 (100% O), 1039 (×2, 59% O), 1079 (55% O), 1080 (60% O). In a polar crystal these are the transverse frequencies.", "Each element's frequency in cm⁻¹, if one of its atoms moved in every primitive cell, all in step, with the other atoms held, as a root mean square over sites and directions: Er 151, P 748 and O 605. The root mean square of all the frequencies at Γ, with the three acoustic ones as zero, is 584 cm⁻¹."]}, "run_times": {"this_calculation": ["Our DFT code, HSE06 DFPT Γ-point phonons with their ground state (12 atoms, 4×4×4 k-mesh): 6.5 min on 16 vCPUs (Intel Xeon)."]}}